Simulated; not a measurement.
{"formula": "InAlF4", "space_group": "C2/c", "property": "large polarons", "method": {"name": "r²SCAN, by Fröhlich's model and Feynman's solution of it, from the band masses, the Born charges and the vibrations at Γ", "program": "dft", "known_error": "In our tests on six simple semiconductors and halides, the electrons' coupling lay within 20% of the value that follows from measurements in five (listed by Devreese, arXiv:cond-mat/0004497) and was half of it in CuCl (whose measured phonon we took from memory), and holes, edges of d or f bands and compounds of Pb, Bi or Po weren't tested."}, "notes": ["The remaining notes are on the crystal's structure and ground state.", "The gap of a halide in r²SCAN is typically 25 to 35% too narrow, by our tests."], "caution": "Some of these results are doubtful; see the notes after them.", "values": {"electron_frohlich_coupling": null, "electron_polaron_binding_meV": null, "electron_polaron_mass_m_e": null, "hole_frohlich_coupling": null, "hole_polaron_binding_meV": null, "hole_polaron_mass_m_e": null, "mean_longitudinal_polar_phonon_meV": null}, "structure": {"cell": {"a": 13.576, "b": 4.956, "c": 5.133, "beta": 111.31}, "sites": [["In", "4e", 0, 0.2401, 0.25], ["Al", "4c", 0.25, 0.25, 0], ["F", "8f", 0.1158, 0.3527, 0.8809], ["F", "8f", 0.219, 0.0267, 0.6956]], "relaxed_in": "r²SCAN", "starting_structure": "a calculated one from the Alexandria database"}, "ground_state": {"method": "r²SCAN", "program": "dft", "energy_above_hull_meV_per_atom": 22, "magnetic_order": "none"}, "notes_on_the_results": {"notes": ["A vibration at Γ is imaginary, at 37i cm⁻¹, so the crystal would distort. That vibration's kinetic energy is 47% In, 41% F and 12% Al. The model can't be solved with that vibration. ε∞, which doesn't depend on the vibrations, is 3.30."]}, "run_times": {"this_property": ["r²SCAN DFPT Γ-point phonons, permittivity and Born charges with their ground state (12 atoms, 60 k-points, further k-points of its own for the field's response): 32 s on 16 vCPUs (AMD EPYC).", "r²SCAN single point with band energies, 2 runs (12 atoms, 60 k-points): 8 s (bands at 105 k-points) and 9 s (bands at 392 k-points) on 16 vCPUs (AMD EPYC).", "Together these used 13 vCPU-minutes."]}}